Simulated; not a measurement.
{"formula": "BaMnSb2", "space_group": "I4/mmm", "property": "altermagnetism and spin splitting", "method": {"name": "r²SCAN+rVV10", "program": "dft", "known_error": "Its classing of a given order agreed with a second analysis for all 137 antiferromagnets in our tests, so it is as sure as the calculated order and structure."}, "notes": ["In the calculated order, spins are opposed in all of the Mn–Mn pairs at 3.15 Å and in none at 4.45 Å. The real crystal's pattern can be another.", "The values leave out spin–orbit coupling.", "The remaining notes are on the crystal's structure and ground state.", "r²SCAN+rVV10 can give a metal moments that are too large, or that the real one lacks, and can choose the wrong order."], "caution": "The crystal's structure or ground state is in some doubt; see the notes after the results.", "values": {"is_altermagnet": false, "largest_spin_moment_within_a_sphere_μB": 4.16}, "measured": ["Measured: ordered moment 3.95 μB (for Mn, at 4 K, by neutron diffraction, on a single crystal)."], "structure": {"cell": {"a": 4.45, "c": 24.524}, "sites": [["Ba", "4e", 0, 0, 0.1131], ["Mn", "4d", 0, 0.5, 0.25], ["Sb", "4c", 0, 0.5, 0], ["Sb", "4e", 0, 0, 0.3163]], "relaxed_in": "r²SCAN+rVV10", "starting_structure": "a calculated one from the Materials Project"}, "ground_state": {"method": "r²SCAN+rVV10", "program": "dft", "energy_above_hull_meV_per_atom": 0, "magnetic_order": "antiferromagnetic"}, "notes_on_the_results": {"notes": ["It isn't an altermagnet, since a translation takes one spin's atoms to the other's, which makes the two spins' bands the same at every k-point. None of the orders that were searched is one.", "The remaining notes are on the crystal's structure and ground state.", "The ground state's bands, in r²SCAN+rVV10, touch or overlap only slightly, and that functional can close a real gap.", "Spin–orbit coupling takes the ground state's density of states at the Fermi level from 0.12 to 0.10 per eV per atom."]}}